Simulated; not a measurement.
{"formula": "Na4TiS4", "space_group": "P-42_1c", "property": "orbital make-up of the electronic states", "method": {"name": "r²SCAN, with Löwdin's projections of the states", "program": "our DFT code", "known_error": "In our tests on 61 crystals, our DFT code and VASP agreed within 0.05 eV on a centre and 1 point on a share nine times in ten, but another choice of orbitals often changes a share by 10 to 60% of itself, and typically moves a centre by 0.1 eV, or by 0.3 for an early metal's d and 0.7 for a metal's p."}, "notes": ["Our DFT code projects the states on free atoms' orbitals, made orthogonal by Löwdin's method, and our own script averages over energy, so counts and shares are approximate.", "A shell's centre is the mean energy of the middle 80% of its filled states, over all its element's atoms, and its marks are the means around their 10% and 90% points. Its count includes its share of the bonds, so a formally empty shell has one too.", "Energies are from the valence-band top, and states are counted down to −17 eV. A shell may have gaps between its marks, so its centre is a mean and needn't be a level. Weight in a distant band can pull a mark far out, and the centre too.", "The shares of the highest filled and the lowest empty state are means over any states that are degenerate with them. Those within 0.3 eV can differ, since a flatter band nearby can outweigh that state.", "The rest of the states lies in shells that aren't named, such as most elements' outer s, or in no orbital, as between the atoms. Most metals' empty p shells aren't projected on, so their neighbours' counts and shares take in part of that weight.", "The remaining notes are on the crystal's structure and ground state.", "The gap in r²SCAN is typically 20 to 30% too narrow, by our tests."], "caution": "The crystal's structure or ground state is in some doubt; see the notes after the results.", "structure": {"cell": {"a": 7.743, "c": 6.864}, "sites": [["Na", "8e", 0.0904, 0.3008, 0.4664], ["Ti", "2a", 0, 0, 0], ["S", "8e", 0.0855, 0.7698, 0.8173]], "relaxed_in": "r²SCAN", "starting_structure": "a calculated one from the Open Quantum Materials Database"}, "values": {"filled_shells": {"Ti 3d": {"electrons_per_atom": 2.6, "centre_eV": null, "lower_mark_eV": null, "upper_mark_eV": -1.0}, "S 3p": {"electrons_per_atom": 5.0, "centre_eV": -1.4, "lower_mark_eV": -2.4, "upper_mark_eV": -0.4}}, "shares_within_0.3_eV_of_the_valence_band_top_percent": {"S 3p": 96, "Ti 3d": 2, "the rest": 2}, "shares_within_0.3_eV_of_the_conduction_band_bottom_percent": {"Ti 3d": 77, "S 3p": 13, "the rest": 10}, "shares_of_the_highest_filled_state_percent": {"S 3p": 98, "Ti 3d": 1, "the rest": 1}, "shares_of_the_lowest_empty_state_percent": {"Ti 3d": 82, "S 3p": 5, "the rest": 12}}, "ground_state": {"method": "r²SCAN", "program": "our DFT code", "energy_above_hull_meV_per_atom": 15, "magnetic_order": "none"}, "notes_on_the_results": {"notes": ["Part of Ti 3d lies far down, among the s bands, which pull its lower mark down to −5.6 eV, and can pull its centre too, which comes out at −1.73 eV, so neither is given as a value.", "The remaining notes are on the crystal's structure and ground state.", "The crystal lies 15 meV per atom above another structure of this formula, one built by analogy with a form of Na₄TiO₄, in space group P-1."]}, "run_times": {"this_property": ["Our DFT code, r²SCAN single point with density of states (18 atoms, 4×4×4 k-mesh, 392-point k-mesh for the density of states): 49 s on 16 vCPUs (Intel Xeon)."]}}